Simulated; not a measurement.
{"formula": "KLuW2O8", "space_group": "C2/c", "property": "relaxed structure and ground state", "method": {"name": "PBE0", "program": "dft", "in_general": "The crystal is relaxed with density functional theory in a plane-wave PAW code, using PBE0, a hybrid functional with a quarter of exact exchange, with spin. DFT starts from a learned potential's guess (PET-MAD or PET-OMat) where that lies near the starting structure, and from the starting structure too where the guess goes far. A few collinear magnetic orders are tried wherever a moment survives, and the relaxation keeps the starting symmetry unless such an order lowers it. All this is at 0 K, for perfectly ordered crystals, without zero-point energy, spin–orbit coupling, a Hubbard U or long-range dispersion forces. Here r²SCAN relaxes each crystal first and searches its magnetic orders. PBE0 then relaxes it again on a coarser k-mesh, and its energy is corrected to the usual mesh by the change that r²SCAN shows between the two. In HSE06, where we tested it, that leaves an error of about 2 meV per atom in an insulator, and up to 20 in a metal. Where both functionals give a crystal no moments and a gap of over 0.15 eV, and r²SCAN shows that the coarser mesh displaces its structure, that is corrected in the same way."}, "values": {"volume_Å3_per_atom": 12.97, "density_g_per_cm3": 7.57, "formation_energy_eV_per_atom": -2.568, "band_gap_eV": 5.91, "least_direct_gap_eV": 5.95, "magnetic_order": "none"}, "structure": {"cell": {"a": 10.705, "b": 10.285, "c": 7.499, "beta": 131.06}, "sites": [["K", "4e", 0, 0.2027, 0.25], ["Lu", "4e", 0, 0.7739, 0.25], ["W", "8f", 0.197, 0.4989, 0.2343], ["O", "8f", 0.0201, 0.391, 0.9649], ["O", "8f", 0.1306, 0.0875, 0.6924], ["O", "8f", 0.1911, 0.4256, 0.4433], ["O", "8f", 0.2169, 0.1543, 0.1205]], "relaxed_in": "PBE0", "starting_structure": "a measured one from the Crystallography Open Database", "before_relaxation": {"space_group": "C2/c", "cell": {"a": 10.591, "b": 10.245, "c": 7.5, "beta": 130.73}, "sites": [["K", "4e", 0, 0.201, 0.25], ["Lu", "4e", 0, 0.7718, 0.25], ["W", "8f", 0.1971, 0.4999, 0.2356], ["O", "8f", 0.0233, 0.3894, 0.9686], ["O", "8f", 0.1266, 0.083, 0.6891], ["O", "8f", 0.1901, 0.4232, 0.4421], ["O", "8f", 0.2212, 0.1588, 0.1218]]}}, "measured": ["Measured at an unlisted temperature: a = 10.591 Å, b = 10.245 Å, c = 7.500 Å and β = 130.73° (Wang et al., Crystal Growth & Design, 2005; COD 4505086). The relaxed volume is 0.9% larger. In the measured cell, the relaxed fractional coordinates put every atom within 0.07 Å of its measured place."], "notes_on_the_results": {"notes": ["Relaxed KLuW₂O₈: space group C2/c, 24 atoms in the primitive cell, 12.97 Å³ per atom, 7.57 g/cm³", "Neighbours: K has 12 O at 2.77 to 3.44 Å [2 more O at 3.85 Å]. Lu has 8 O (6 at 2.23 to 2.28 and 2 at 2.79 Å). W has 6 O at 1.78 to 2.28 Å [WO₆ octahedron, uneven bonds, angles 73 to 104°]. O1 has 2 W at 1.97 and 2.09 Å, 1 Lu at 2.25 Å and 1 K at 3.00 Å. O2 has 1 W at 1.78 Å, 1 Lu at 2.23 Å and 2 K at 2.88 and 3.44 Å. O3 has 2 W at 1.78 and 2.28 Å (135° apart) and 2 K at 2.77 and 2.82 Å. O4 has 1 W at 1.81 Å, 2 Lu at 2.28 and 2.79 Å and 1 K at 3.09 Å. The shortest W–W distance is 3.27 Å, Lu–W 3.58 Å, K–W 3.65 Å and K–Lu 3.76 Å.", "Formation energy: −2.568 eV per atom, from bcc K (space group Im-3m), hcp Lu (space group P6_3/mmc, ferromagnetic in the lowest state that our search found in PBE0, unlike the real metal), bcc W (space group Im-3m) and O₂ molecules.", "Magnetism: no moments.", "r²SCAN had relaxed the crystal to 12.85 Å³ per atom.", "Band gap (PBE0): 5.91 eV, indirect, from the zone-boundary point k = (0, 1, 0) to a point near k = (0, 0.33, 0). The least direct gap is 5.95 eV, at the zone-boundary point k = (0, 1, 0). On this structure r²SCAN's gap is 4.08 eV, and its least direct gap is 4.10 eV. Here k is in the reciprocal axes of the conventional cell."]}, "run_times": {"this_calculation": ["r²SCAN single point, 2 runs (24 atoms): 6 s (12 k-points) and 13 s (3×3×3 k-mesh, spin-polarised) on 4 vCPUs (AMD EPYC).", "r²SCAN single point, 2 runs (24 atoms, 5×5×5 k-mesh): 8 to 10 s each on 16 vCPUs.", "r²SCAN relaxation (24 atoms, 3×3×3 k-mesh, 7 steps): 9 s on 16 vCPUs (AMD EPYC).", "PBE0 relaxation (24 atoms, 12 k-points, 8 steps): 97 s on 16 vCPUs (Intel Xeon).", "r²SCAN single point with band energies (24 atoms, 3×3×3 k-mesh, bands at 77 k-points): 10 s on 16 vCPUs (AMD EPYC).", "r²SCAN single point with band energies (24 atoms, 3×3×3 k-mesh, bands at 20 k-points): 11 s on 4 vCPUs (AMD EPYC).", "PBE0 single point with band energies (24 atoms, 16 k-points, bands at 2 k-points): 44 s on 16 vCPUs (AMD EPYC).", "Together these used 49 vCPU-minutes."]}}